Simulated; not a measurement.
{"material": "amorphous La₅₄Y₂₄Al₂₂ oxynitride with 48% N", "nominal_atomic_percent": {"Al": 9.96, "La": 24.44, "N": 26.28, "O": 28.47, "Y": 10.86}, "how_its_cells_were_made": "The learned potential PET-MAD-S 1.6 cooled 6 melts of about 98 atoms (starting temperature 3700 to 4400 K) at 80 to 270 K/ps, with its pressure corrected to DFT's, to 45% of their starting temperature, and then to 300 K in a few ps. VASP, in r²SCAN+rVV10 without spin, then relaxed each glass's atoms and volume at 0 K. Springs kept the hot anions from pairing. So fast a quench leaves more disorder than a real glass has, and the composition may really crystallise or unmix.", "cell": "Number 2 of 6. One cell's values scatter about the glass's.", "atoms_in_the_cell": {"Al": 9, "La": 23, "N": 25, "O": 27, "Y": 11}, "structure": {"method": "A learned potential's quench, last relaxed in r²SCAN+rVV10 by our DFT code.", "cubic_cell_side_angstrom": 11.567, "positions_angstrom": {"Al": [[10.88, 5.28, 8.95], [5.65, 6.7, 6.15], [8.24, 6.04, 11.07], [6.56, 1.84, 3.6], [3.78, 2.07, 11.51], [2.55, 3.43, 5.61], [0.55, 0.56, 4.85], [4.3, 3.14, 2.52], [9.02, 4.04, 3.76]], "La": [[9.77, 1.05, 2.98], [8.75, 6.66, 5.34], [3.85, 7.73, 1.24], [0.28, 7.54, 7.01], [5.04, 9.27, 7.75], [6.72, 9.0, 11.12], [6.48, 3.5, 6.28], [0.71, 1.37, 0.25], [3.2, 5.82, 7.92], [6.03, 4.61, 9.66], [4.11, 0.74, 5.44], [9.26, 2.61, 9.57], [5.8, 0.65, 9.45], [8.57, 8.19, 8.45], [6.12, 8.89, 4.1], [8.26, 0.26, 6.96], [11.52, 7.72, 10.78], [2.47, 4.94, 0.14], [10.96, 3.63, 6.12], [2.46, 10.09, 10.37], [0.81, 9.92, 2.24], [9.17, 8.13, 1.97], [1.73, 2.32, 8.43]], "N": [[10.1, 9.26, 7.04], [1.49, 1.88, 5.74], [7.16, 2.31, 8.25], [11.16, 3.48, 8.5], [3.83, 3.22, 4.3], [7.71, 4.33, 0.05], [7.77, 3.0, 2.91], [3.94, 7.58, 6.19], [6.56, 1.1, 5.24], [4.47, 4.96, 1.95], [9.2, 5.67, 2.93], [9.97, 1.91, 0.48], [10.09, 6.2, 7.48], [6.07, 6.36, 4.33], [0.67, 4.55, 1.62], [2.55, 7.42, 3.18], [4.17, 10.38, 4.11], [0.6, 0.84, 2.89], [5.42, 1.65, 2.22], [5.6, 5.35, 7.35], [10.31, 0.47, 5.48], [9.73, 0.38, 8.99], [1.43, 4.81, 5.0], [10.05, 5.69, 10.63], [9.11, 8.9, 10.92]], "O": [[10.02, 10.31, 2.59], [0.99, 10.34, 5.0], [5.79, 9.37, 1.75], [3.98, 5.49, 9.98], [11.06, 7.65, 4.7], [4.31, 11.47, 7.64], [2.88, 9.89, 1.19], [1.33, 0.33, 9.35], [2.45, 2.81, 10.58], [6.83, 8.01, 6.56], [4.64, 9.17, 10.0], [11.37, 7.81, 1.63], [3.88, 0.36, 11.27], [7.31, 0.14, 11.32], [0.94, 6.06, 9.02], [7.37, 6.99, 0.88], [10.58, 3.21, 3.69], [0.86, 9.09, 8.83], [5.34, 2.6, 10.9], [3.3, 3.57, 7.21], [8.68, 4.22, 5.49], [2.94, 2.53, 1.48], [0.23, 10.66, 0.09], [8.37, 8.74, 4.17], [2.19, 7.5, 11.38], [7.03, 10.22, 8.52], [7.2, 6.74, 9.82]], "Y": [[6.8, 5.31, 2.2], [7.16, 2.24, 0.71], [10.1, 4.3, 1.02], [2.7, 8.89, 4.82], [1.27, 3.02, 3.16], [4.5, 11.14, 1.88], [0.48, 6.3, 3.21], [3.8, 5.66, 4.04], [10.24, 9.75, 4.9], [9.51, 11.1, 11.05], [11.38, 10.9, 7.96]]}}, "density": {"method": "The volume that VASP's r²SCAN+rVV10 gave after the learned potential's quench.", "known_error": "It was 4% from the measured density (root mean square) in 45 oxide glasses and dense films.", "g_per_cm3": 5.58}, "thermal_conductivity": {"method": "Calculated by the harmonic theory of Allen and Feldman, in r²SCAN+rVV10 without spin, by our plane-wave PAW DFT code. That relaxed the cell's atoms again at its volume, to 0.003 eV/Å, and found its force constants by perturbation theory, at 500 eV and Γ. They were interpolated to 4×4×4 wavevectors, with the long-ranged forces of the Born charges. A mode's diffusivity sums its couplings to the others by the heat flux, and we gave that sum's delta function a Gaussian's standard deviation of 0.97 meV, which is four spacings of the lower half of the modes. The modes have Bose–Einstein statistics, and the structure is frozen at every temperature. Anharmonicity, the long free paths of sound waves, any electrons' heat and a film's interfaces are left out.", "known_error": "It usually reads low, and it failed its check on films. For about 55 bulk oxide glasses at room temperature, it gave a median 0.8 of the measured value, and 0.65 to 1.1 for eight in ten. About a quarter of those were measured as diffusivities, which we multiplied by our own heat capacities. For 19 oxide and nitride films the median was 0.8 too, but that range was 0.5 to 1.6, and it predicted the changes between one laboratory's films no better than assuming none. In–Zn and In–Ga–Zn oxides read 0.45 to 0.75, and no oxide of Hf or Zr could be checked. Other temperatures are nearly unchecked, and the cold values can be much lower still, as Si₃N₄'s was at 100 K.", "at_300_k_w_per_m_k": 0.706, "along_x_y_and_z_at_300_k_w_per_m_k": [0.708, 0.717, 0.693], "by_temperature_w_per_m_k": {"100 K": 0.393, "150 K": 0.522, "200 K": 0.609, "250 K": 0.667, "300 K": 0.706, "400 K": 0.752, "500 K": 0.776, "600 K": 0.79}}, "dielectric_response": {"method": "Perturbation theory in r²SCAN+rVV10 by our DFT code, on a shifted 2×2×2 mesh, with the ions' part from the harmonic modes at Γ. One soft mode can dominate that part in a cell.", "known_error": "These weren't themselves checked against measurements. In 356 oxide cells both constants were a median 2% above those of a method in VASP, whose static constant erred by about 25% against measured oxides. That one was 1.6 to 1.8 times too high for five of nine films with much La or Zr, and only 0.4 to 0.6 of the four highest measured constants, those of Nb₂O₅, SrTa₂O₆, LaLuO₃ and a bismuth borate.", "electronic_dielectric_constant": 5.4, "static_dielectric_constant": 25.9, "mean_born_charges_e": {"Al": 2.37, "La": 4.01, "N": -3.17, "O": -2.69, "Y": 3.5}}, "notes_on_the_results": {"remarks": ["1 of the 6 melts showed Bragg peaks at first, and ended amorphous only when cooled again, faster."]}, "run_times": ["r²SCAN+rVV10 relaxation, perturbation theory with a field and Allen–Feldman sums in our DFT code (95 atoms): 417 s on 16 vCPUs (AMD EPYC)."]}